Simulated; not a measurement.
{"formula": "Ba2Pd2Sn", "space_group": "Fdd2", "property": "orbital make-up of the electronic states", "method": {"name": "r²SCAN, with Löwdin's projections of the states", "program": "our DFT code", "known_error": "In our tests on 61 crystals, our DFT code and VASP agreed within 0.05 eV on a centre and 1 point on a share nine times in ten, but another choice of orbitals often changes a share by 10 to 60% of itself, and typically moves a centre by 0.1 eV, or by 0.3 for an early metal's d and 0.7 for a metal's p."}, "notes": ["Our DFT code projects the states on free atoms' orbitals, made orthogonal by Löwdin's method, and our own script averages over energy, so counts and shares are approximate.", "A shell's centre is the mean energy of the middle 80% of its filled states, over all its element's atoms, and its marks are the means around their 10% and 90% points. Its count includes its share of the bonds, so a formally empty shell has one too.", "Energies are from the Fermi level, and states are counted down to −12 eV, or −17 for Ba 5p, Sn 5s and Sn 5p. A shell may have gaps between its marks, so its centre is a mean and needn't be a level. Weight in a distant band can pull a mark far out, and the centre too.", "Densities of states are of both spins, and are converged to about 5%, except beside narrow peaks and in dips. Those at the Fermi level are averaged over about 0.1 eV, so beside a steep edge they take in its tail.", "The rest of the states lies in shells that aren't named, such as most elements' outer s, or in no orbital, as between the atoms. Most metals' empty p shells aren't projected on, so their neighbours' counts and shares take in part of that weight.", "The empty d shell of Ba is projected on for the shares, and not for the counts.", "The d shell of Ba is wide enough to take in part of the neighbours' states, so its weight at the Fermi level can be too high.", "These states are calculated without spin–orbit coupling, which would split Ba 5p and Sn 5p."], "caution": "The crystal's structure or ground state is in some doubt; see the notes after the results.", "structure": {"cell": {"a": 11.088, "b": 16.568, "c": 6.209}, "sites": [["Ba", "16b", 0.0807, 0.2013, 0], ["Pd", "16b", 0.0878, 0.1258, 0.4996], ["Sn", "8a", 0, 0, 0.2612]], "relaxed_in": "r²SCAN", "starting_structure": "a calculated one, made by putting other elements into a structure from the Materials Project or the Crystallography Open Database and relaxing it with the learned potential PET-OMat"}, "values": {"filled_shells": {"Ba 5p": {"electrons_per_atom": 6.0, "centre_eV": -14.23, "lower_mark_eV": -14.6, "upper_mark_eV": -13.9}, "Pd 4d": {"electrons_per_atom": 9.6, "centre_eV": -2.95, "lower_mark_eV": -3.7, "upper_mark_eV": -2.1}, "Sn 5s": {"electrons_per_atom": 1.6, "centre_eV": -7.57, "lower_mark_eV": -8.1, "upper_mark_eV": -3.6}, "Sn 5p": {"electrons_per_atom": 3.6, "centre_eV": -2.23, "lower_mark_eV": -4.2, "upper_mark_eV": -0.6}}, "states_at_the_fermi_level_per_eV_per_atom": 0.068, "mean_states_per_eV_per_atom_in_ranges_from_the_fermi_level": {"−1.5 to 0 eV": 0.48, "−0.3 to 0 eV": 0.062, "0 to 0.3 eV": 0.52, "0 to 1.5 eV": 0.74}, "shares_at_the_fermi_level_percent": {"Ba 5d": 57, "Sn 5p": 16, "Pd 4d": 12, "Sn 5s": 1, "the rest": 15}, "states_at_the_fermi_level_per_eV_per_atom_of_its_element": {"Ba 5d": 0.096, "Pd 4d": 0.02, "Sn 5s": 0.003, "Sn 5p": 0.054}}, "ground_state": {"method": "r²SCAN", "program": "our DFT code", "energy_above_hull_meV_per_atom": 0, "magnetic_order": "none"}, "notes_on_the_results": {"notes": ["Within 1.5 eV of the Fermi level the density of states, per eV and atom and averaged over about 0.1 eV, is highest (1.04) at +0.80 eV. Within 1.5 eV of the Fermi level it is lowest (0.046) at −0.10 eV.", "The remaining notes are on the crystal's structure and ground state.", "Learned potentials relaxed some other structures of this formula and put them higher, and DFT didn't calculate them, so one may still be lower.", "The ground state's bands, in r²SCAN, touch or overlap only slightly, and that functional can close a real gap."]}, "run_times": {"this_property": ["Our DFT code, r²SCAN single point with density of states, 2 runs (10 atoms, 7×7×7 k-mesh, 13×13×13 k-mesh for the density of states): 1.7 min each on 16 vCPUs (AMD EPYC).", "Of these, the runs added for the analysis of the shells (methods run: r²SCAN) used 27 vCPU-minutes.", "Of these, the runs added for the analysis of the Fermi level (methods run: r²SCAN) used 27 vCPU-minutes.", "A calculation may also rest on runs that weren't added for it."]}}